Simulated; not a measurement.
{"film": "amorphous Ga–Zn oxide (Ga:Zn = 2:1)", "defect": "one added H", "method": "Plane-wave PAW DFT in VASP 6.6.1, with the potentials In_d, Ga_d_GW, Zn, O and H, at 450 eV, in a periodic amorphous cell of about 72 metal atoms, made self-consistent at the one k-point (¼, ¼, ¼). Each run begins with a rough one in PBEsol, which in a charged cell gives a BRMIX warning, as it starts from neutral atoms. Every run is a single point at a structure that r²SCAN relaxed in our DFT code, in a cell that a learned potential had quenched. A defect's structure is a minimum from a search about one site. It needn't be the lowest there, nor its charge the stable one. The cell has one defect for about 100 O, and a uniform background cancels any charge. Its O are matched to the perfect film's by the least movement, which also names any vacant site, and a distance from the defect is from the nearest of that site and its H. r²SCAN and LAK are meta-GGAs, and HSE06 is a screened hybrid. A shift is a core electron's binding energy, as XPS sees it, less its element's mean in the perfect cell. An initial-state shift has no hole, and is that of the depth of r²SCAN's 1s level, for the metals too. A shift with the hole comes from the cost in total energy of taking an electron from one atom's O 1s, In 3d, Ga 2p or Zn 2p shell and out of the cell, while the valence electrons relax, without spin, and the atoms and the other core electrons are held. That cost less the 1s level's depth is set against its mean over eight O, or two atoms of that metal, drawn at random from the perfect cell, and the difference is added to the initial-state shift. A defect's cell is aligned with the perfect one on the levels of the half of the atoms that lie furthest from the defect. The atoms described are any hydroxyl's O, the nearest metal to any H on metal and, where electrons are trapped, the nearby metal or pair of metals whose spheres gain most s electrons in r²SCAN. Beside an H, those must also match the metals that hold the electrons in our DFT code. If that leaves no O or no metal, the most changed one is added, which is that within 4 Å whose 1s level the defect moves most, up or down. In, Ga and Zn count as bonded to O within 2.65, 2.35 and 2.5 Å, and to H within 2.45, 2.2 and 2.25, and H to O within 1.3.", "film's_making": "The film is modelled by 8 cubic, periodic and stoichiometric cells of 168 atoms, with no surface and no hydrogen of their own. A learned potential cooled each from a melt, at 10 K/ps from 1,900 to 700 K, at no pressure. r²SCAN relaxed the cells to zero pressure, though a cube keeps a shear stress of about 1 GPa, and aged them: it put a vacancy (neutral, and +2) or a proton at each O, or a hydride beside each metal atom, relaxed, undid that and relaxed again, and kept any form that was over 0.04 eV lower with no O–O or metal–metal bond. A wider search can still find lower ones. A sputtered or ALD film isn't made so, and its structure may differ.", "known_errors": "An initial-state shift can have the wrong sign beside a defect: in our first 450 or so defects, r²SCAN's hole added 0.4 to 1.0 eV at a hydroxyl, and took 0.3 to 1.0 eV from a metal with trapped electrons, 0.2 ± 0.1 from a hydride's metal and 0.1 ± 0.2 from an O beside a vacancy. Beside a charged defect that was alone, with no free carriers, the shifts would be roughly 0.2 eV higher for each positive charge and lower for each negative one, which can be 100% of them, and that isn't added. The few drawn atoms leave the zero of the shifts with a hole unsure by about 0.04 eV, or 8% of a shift of 0.5 eV. In five defects' cells, a cutoff of 600 eV or four k-points moved r²SCAN's shifts by at most 0.01 eV, or 2% of their mean size. Between gases, such shifts were within about 5% of those of PySCF with all electrons, though each metal had only two or three gases. No larger cell was tried, and no second code has repeated a film.", "lab_check": "Against hydroxyls' measured O 1s shifts in eight crystalline hydroxides and oxyhydroxides, r²SCAN's were 14% (0.16 eV) off on average, mostly too small, which passes our bar of 25%. LAK's and HSE06's were 12% off. In amorphous InGaZnO₄, ZnGa₂O₄ and ZnAl₂O₄, seven separations of O 1s from a metal's line, less the same in that metal's own oxide, were 92% (0.23 eV) off in r²SCAN, which misses that bar, though the sources themselves scatter by 0.1 to 0.3 eV. The shifts of metal–metal bonds in GaSe and InSe had the right sign and were 33% too small, but are too few for a test. No shift at a vacancy or a hydride was checked.", "series": "XPS shifts: added H atoms in amorphous Ga–Zn oxide (Ga:Zn = 2:1)", "cell": {"name": "cell 4, site 104", "atoms_with_no_defect": "Ga48 Zn24 O96", "side_Å": 12.8, "film's_density_g/cm³": 5.08}, "charge": "+1", "hydrogen_is": "a hydroxyl", "atoms_within_4_Å_of_the_defect_or_described_below,_by_their_numbers_in_this_cell,_xyz_in_Å": "H 168: 0.00 0.00 0.00; O 104: -0.04 -0.11 -1.01; O 118: -0.08 0.42 1.56; Ga 34: -1.34 1.00 -1.77; Ga 47: 1.42 -0.81 -1.97; Zn 61: 1.14 -0.98 2.09; Ga 13: 0.50 2.14 1.43; O 87: 2.42 -0.74 0.69; O 99: -0.87 2.54 0.14; O 154: -2.86 0.79 -0.70; O 140: -2.45 -1.32 1.25; O 159: 2.12 2.14 0.58; Zn 65: -1.68 0.03 2.67; Ga 32: 3.13 0.76 -0.08; O 137: 0.20 -2.70 1.75; Ga 16: -2.58 2.06 0.64; O 81: 3.03 0.09 -1.78; Ga 17: -3.43 -0.95 -0.27; O 107: 1.65 -2.61 -1.82; O 84: -0.77 2.64 -2.37; Ga 10: -1.63 -2.91 1.56; O 102: -1.66 0.13 -3.36; O 117: 1.29 -0.10 -3.67", "atoms": [{"line": "O 1s of atom 104", "is": "a hydroxyl's O", "neighbours_(and_how_many_O_each_metal_has)": "Ga at 1.88 Å (4 O), Ga at 1.88 Å (4 O); H at 1.015 Å", "from_the_defect_Å": 1.01, "in_the_perfect_film": "Ga at 1.83 Å (4 O), Ga at 1.84 Å (5 O), Zn at 2.02 Å (4 O)", "moved_from_there_Å": 0.19, "initial-state_shift_in_r²SCAN_eV": 0.84, "of_which_the_change_from_the_perfect_film_eV": 1.09, "shift_with_the_hole_eV": {"r²SCAN": 1.47, "LAK": 1.59, "HSE06": 1.49}}, {"line": "Zn 2p of atom 61", "is": "the most changed metal within 4 Å", "neighbours": "O at 1.91, 1.93, 1.99 and 2.05 Å; nearest metal Zn at 2.97 Å", "from_the_defect_Å": 2.57, "in_the_perfect_film": "O at 1.90, 1.91, 1.96 and 2.02 Å; nearest metal Ga at 3.07 Å", "moved_from_there_Å": 1.38, "initial-state_shift_in_r²SCAN_eV": -0.23, "of_which_the_change_from_the_perfect_film_eV": 0.64, "shift_with_the_hole_eV": {"r²SCAN": -0.18, "LAK": -0.2, "HSE06": -0.19}}], "other_atoms_within_4_Å": {"columns": "the atom (and its neighbours), its distance from the defect in Å, its initial-state shift in r²SCAN, and the change in that from the perfect film, in eV", "rows": ["O 118 (GaZn2) 1.61 -0.33 0.47", "Ga 34 (4 O, was 5 O) 2.44 0.34 0.29", "Ga 47 (4 O) 2.56 -0.02 0.34", "Ga 13 (4 O) 2.62 -0.15 0.15", "O 87 (GaZn2) 2.62 -0.66 0.31", "O 99 (Ga3, was Ga4) 2.69 0.11 -0.11", "O 154 (Ga3) 3.05 0.69 0.27", "O 140 (Ga2Zn, was Ga2) 3.05 0.18 0.49", "O 159 (Ga2Zn) 3.07 -0.15 0.06", "Zn 65 (4 O) 3.15 0.00 0.10", "Ga 32 (4 O) 3.22 -0.28 0.12", "O 137 (Ga2Zn) 3.23 0.26 0.08", "Ga 16 (4 O) 3.37 0.20 0.01", "O 81 (Ga2Zn) 3.51 -0.29 0.09", "Ga 17 (4 O) 3.57 0.20 0.26", "O 107 (Ga2Zn) 3.58 0.14 0.18", "O 84 (Ga3) 3.63 0.17 0.19", "Ga 10 (4 O) 3.68 0.13 0.20", "O 102 (Ga2Zn) 3.75 -0.02 0.15", "O 117 (Ga2Zn) 3.89 -0.33 -0.01"]}, "initial-state_shifts_in_r²SCAN_of_the_cell's_95_O_other_than_a_hydroxyl's": {"mean_change_from_the_perfect_film_of_the_12_within_4_Å_eV": 0.18, "greatest_eV": {"here": 0.92, "at_the_same_sites_in_the_perfect_film": 1.01}, "number_over_+0.8_eV": {"here": 1, "at_the_same_sites_in_the_perfect_film": 1}}, "rough_addition_to_the_shifts_beside_the_defect_if_it_were_alone,_with_no_background_or_free_carriers,_as_a_point_charge_in_the_film's_calculated_static_permittivity_eV": 0.25, "mean_seconds_for_one_hole_on_16_vCPUs,_with_the_last_two_starting_from_r²SCAN's_orbitals": {"the start in PBEsol": 236, "r²SCAN": 294, "LAK": 324, "HSE06": 2646}, "run_times": ["r²SCAN ground state, with core levels and field gradients, in VASP, 2 runs (168 to 169 atoms): 574 to 762 s each on 16 vCPUs (AMD EPYC).", "single points with a core hole in r²SCAN, then LAK, then HSE06, in VASP, 2 runs (169 atoms): 3,362 to 3,642 s each on 16 vCPUs (AMD EPYC).", "LAK ground state, with core levels and field gradients, in VASP (169 atoms): 674 s on 16 vCPUs (AMD EPYC).", "HSE06 ground state, with core levels and field gradients, in VASP (169 atoms): 2,832 s on 16 vCPUs (AMD EPYC)."]}